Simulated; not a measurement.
{"formula": "Ag2SeO3", "space_group": "P2_1/c", "property": "point defect", "of": {"defect": "C on O's site", "site": ["O", "4e", 0.3124, 0.2186, 0.812]}, "method": {"name": "r²SCAN supercell at one k-point, searched from several starting structures in PBEsol, corrected for its size, and set against HSE06's band edges", "program": "VASP 6.6.1, with our DFT code for the band edges and the permittivity, and pydefect 0.10.1 for the correction", "known_error": "Twenty-four acceptors' levels were 0.26 eV from measured ones on average, and mostly too deep; formation energies were 0.5 eV off for Schottky and Frenkel pairs, nearly all in halides, and a like calculation of neutral oxygen vacancies was 0.8 eV off."}, "notes": ["The remaining notes are on the crystal's structure and ground state.", "r²SCAN puts Cu's and Ag's filled d levels too high, so such a compound's gap is typically 0.8 to 1.5 eV too narrow, and can close."], "caution": "Some of these results are doubtful; see the notes after them.", "structure": {"cell": {"a": 4.821, "b": 10.358, "c": 6.986, "beta": 89.7}, "sites": [["Ag", "4e", 0.2293, 0.0848, 0.1271], ["Ag", "4e", 0.2217, 0.7492, 0.0965], ["Se", "4e", 0.2515, 0.0924, 0.6578], ["O", "4e", 0.1034, 0.6064, 0.8557], ["O", "4e", 0.2739, 0.5347, 0.313], ["O", "4e", 0.3124, 0.2186, 0.812]], "relaxed_in": "r²SCAN", "starting_structure": "a calculated one from the Materials Project"}, "values": {"stable_charges": null, "transition_levels": null, "formation_energy_with_fermi_level_at_valence_band_top_eV": null, "formation_energy_with_fermi_level_in_mid_gap_eV": null}, "ground_state": {"method": "r²SCAN", "program": "our DFT code", "energy_above_hull_meV_per_atom": 0, "magnetic_order": "none"}, "notes_on_the_results": {"notes": ["Charges from +4 to −2 were calculated, in a supercell of 96 atoms whose images lie 11.9 Å apart. There, at one mean-value k-point, away from Γ, VASP relaxed 26 defect structures with PBEsol, and then, with r²SCAN, the best at each charge that the defect held. A relaxation stops, often at its first step in the second functional, once it is predicted to gain under 4 meV more in the first or 8 meV in the second, and that gain is counted. One that runs out of steps may have up to 50 meV left. The size correction (after Kumagai and Oba) uses a static permittivity of 8.4 to 11.7 by axis. Of three sites it is on the one that is lowest at a charge of −2, by 0.04 and 0.80 eV in PBEsol. Its other charges were started only there, and on another site its levels may differ.", "The band edges are HSE06's, by our DFT code, 3.3 eV apart. Aligned by the mean electrostatic potential, HSE06's valence-band top lies 0.82 eV below r²SCAN's, and its conduction-band bottom 0.35 eV above r²SCAN's, whose gap is 2.18 eV with the supercell's settings. Unless it is said below, a deep level stays put while those edges move, so its depth changes by that edge's shift.", "The defect's levels aren't settled, since at a charge of −1 and −2 the whole cell rearranged. Started from the same rearrangement, the perfect supercell gains nothing that matters in PBEsol, so the rearrangement is the defect's own, and reaches too far for this cell.", "The study goes on without counting those runs of the defect, so none of the numbers below is settled. As the Fermi level rises through the gap, the defect's charge goes from +3 to +2, then +1, then 0, then −2. (+3/+2) lies 0.37 eV above the valence-band top and 2.98 eV below the conduction-band bottom. (+2/+1) lies 0.57 eV above the valence-band top and 2.77 eV below the conduction-band bottom. (+1/0) lies 1.20 eV above the valence-band top and 2.15 eV below the conduction-band bottom. (0/−2) isn't settled: at a charge of −1, the search for a trapped hole found only one that has at most a quarter of its orbital on any one atom, and whose depth this method can't give. Such a carrier can still be a small polaron that one atom shares with its neighbours. By r²SCAN or r²SCAN+rVV10, with the self-interaction taken out, most that we examined had over two thirds of their orbital on seven atoms. Whatever that state's energy, the charges 0 and −2 cross 2.85 eV above the valence-band top and 0.50 eV below the conduction-band bottom. The charge of 0 may not be stable at all, since the state at a charge of −1 may lie lower.", "At a charge of −2, it has 1 Se at 1.85 Å and 4 Ag at 2.13 to 2.26 Å, where O had 1 Se at 1.72 Å, and lies 0.4 Å off the site, and one Ag atom has moved 1.0 Å towards the defect's site. At a charge of 0, it has 1 O at 1.16 Å, where O had 1 Se at 1.72 Å (of which 1 Se is now 2.88 Å away), and lies 2.1 Å off the site, and one Ag atom has moved 1.5 Å away from the defect's site. At a charge of +1, with one unpaired electron and 56% of the atoms' spin on one Se and one O, it has 1 O at 1.16 Å, where O had 1 Se at 1.72 Å (of which 1 Se is now 3.01 Å away), and lies 2.1 Å off the site, and one Ag atom has moved 1.5 Å away from the defect's site. At a charge of +2, it has 1 O at 1.16 Å, where O had 1 Se at 1.72 Å (of which 1 Se is now 3.00 Å away), and lies 1.9 Å off the site, and one Se atom has moved 1.6 Å off its site. At a charge of +3, with one unpaired electron and 63% of the atoms' spin on one O, two Ag and one Se, it has 1 O at 1.17 Å, where O had 1 Se at 1.72 Å (of which 1 Se is now 3.04 Å away), and lies 1.7 Å off the site, and one Se atom has moved 1.6 Å off its site.", "Formation energy, not settled: 4.74 eV with the Fermi level in mid-gap (2.60 eV at the valence-band top and 3.74 eV at the conduction-band bottom), with chemical potentials, counted from the elements at 0 K, of −2.12 eV for C and −0.99 eV for O, in equilibrium with solid Ag₂Se from the Materials Project and solid CO₂ from the Materials Project. By these energies the crystal can't form from O₂ at 1000 K and 1 bar (−1.10 eV for O), so the growth that needs the least of that gas is taken, whether or not it is the best.", "At a charge of +1 the defect can capture an electron from the conduction-band bottom, which frees 2.15 eV. Its luminescence isn't settled, since its levels aren't, so these numbers are only for information. The atoms then move, by 10.1 amu^½ Å in mass-weighted distance, and give 0.54 eV to phonons, so the emission peaks at 1.61 eV. Of that relaxation, 0.19 eV is the correction for the cell's size, mostly for the ions' polarisation beyond it. The motion and its forces are only those within the cell. By the forces that set off that motion, the phonons' mean energy is 39 meV, and so the Huang–Rhys factor is 14. That makes the band 0.34 eV wide at half its height in the cold, and 0.43 eV at 300 K. The two states' parabolas cross 1.2 eV up, which is the classical barrier to capture without light. Any error in HSE06's gap passes into these energies.", "At a charge of −1 and −2 at least one starting structure didn't settle, or rearranged the whole cell, and is left out.", "These further numbers aren't settled. States at a charge of −1 and −2 aren't counted, since the whole cell rearranged. If they are counted, then by r²SCAN's own states, at +4, +3, +2, +1, 0, −1 and −2, the metastable (−1/−2) lies 0.64 eV below the conduction-band bottom, (0/−2) lies 0.59 eV below the conduction-band bottom and the uncounted state at a charge of −1 misses being stable by 0.05 eV. At a charge of −1 the search for a trapped hole found one that is bound by 1.83 eV, but only 17% of it lies on its leading atom. The distortion that traps the hole costs 0.52 eV, so that its light would peak at 1.00 eV.", "At a charge of 0 and +1 it has moved so far that it is really an interstitial beside a vacancy. Only the nearest neighbours are listed, so longer bonds may be left out."]}, "run_times": {"this_property": ["Our DFT code, r²SCAN single point (24 atoms, 36 k-points): 17 s on 4 vCPUs (AMD EPYC).", "Our DFT code, HSE06 single point with band energies (24 atoms, 45 k-points, bands at 3 k-points): 5.8 min on 16 vCPUs (AMD EPYC).", "Our DFT code, r²SCAN single point with band energies (24 atoms, 72 k-points, bands at 4 k-points): 13 s on 16 vCPUs (AMD EPYC).", "Our DFT code, r²SCAN DFPT Γ-point phonons, permittivity and Born charges with their ground state (24 atoms, 48 k-points, further k-points of its own for the field's response): 2.4 min on 16 vCPUs (AMD EPYC).", "pydefect, finite-size charge corrections, 36 runs: 1 to 4 s each on 4 vCPUs, summing to 1.7 min.", "Its runs, timed or not, include those on the perfect crystal, and any on an element, but not those behind its hull of competing phases."]}}